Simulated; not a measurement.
{"formula": "K2Cu2HgCl6", "space_group": "C2/m", "property": "band gap", "method": {"name": "HSE06, without phonons or spin–orbit coupling, but for the values that name the coupling", "program": "dft", "known_error": "In our tests on 80 compounds of Cu or Ag, HSE06 missed the measured gap by 0.35 eV on average, and was usually too narrow."}, "notes": ["The change that spin–orbit coupling makes to the gap is from HSE06 made self-consistent with it.", "The remaining notes are on the crystal's structure and ground state.", "r²SCAN binds monovalent Cu in halides too weakly against divalent Cu and the metal, by 0.3 to 0.5 eV for each Cu atom in our tests against measurement. So it makes the real CuCl, CuBr and CuI unstable, and halides with less Cu too stable."], "values": {"band_gap_eV": 1.73, "gap_type": "direct", "valence_top_at": "Γ", "conduction_bottom_at": "Γ", "least_direct_gap_eV": 1.73, "band_gap_with_spin_orbit_eV": 1.72, "least_direct_gap_with_spin_orbit_eV": 1.72}, "structure": {"cell": {"a": 12.635, "b": 7.162, "c": 7.16, "beta": 119.72}, "sites": [["K", "4i", 0.2326, 0, 0.7023], ["Cu", "4i", 0.4486, 0, 0.2922], ["Hg", "2a", 0, 0, 0], ["Cl", "4i", 0.2491, 0, 0.1468], ["Cl", "8j", 0.0574, 0.2494, 0.3084]], "relaxed_in": "r²SCAN+rVV10", "starting_structure": "a calculated one from the Alexandria database"}, "ground_state": {"method": "r²SCAN+rVV10", "program": "dft", "energy_above_hull_meV_per_atom": 53, "band_gap_eV": 0.65, "band_gap_with_spin_orbit_eV": 0.64, "magnetic_order": "none"}, "run_times": {"this_property": ["HSE06 single point with band energies (11 atoms, 60 k-points, bands at 5 k-points): 36 s on 16 vCPUs (Intel Xeon).", "HSE06 single point (11 atoms, 16 k-points): 17 s on 16 vCPUs (Intel Xeon).", "HSE06+SOC single point (11 atoms, 16 k-points): 83 s on 16 vCPUs (Intel Xeon).", "Together these used 36 vCPU-minutes."]}}